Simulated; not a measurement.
{"property": "core-level binding energies and their shifts (XPS)", "surface": "bare monoclinic HfO₂(001)", "species": "HCOOH (formic acid), adsorbed whole. 2 of its O are each bonded to 1 Hf of the surface; its C is bonded to 1 O of the surface. It donates 1 hydrogen bond. Within the slab 1 Hf–O bond opened and 1 Hf–O bond formed.", "structure_from": "r²SCAN+rVV10 in our DFT code relaxed it, after a search with a learned potential. It's the lowest structure found in which the adsorbate stays whole, but the search also met a lower product of a reaction. In that functional it lies at -2.88 eV from the clean slab and the free adsorbate.", "series": ["Core levels after adsorption of HCOOH on monoclinic HfO₂(001), changing how the surface is ended"], "slab": "The slab was cut from the bulk crystal, with 4 trilayers, of which the lowest is held. Its back is bare and relaxed. Here its cell has 66 O, 32 Hf, C and 2 H in all, on 1.06 nm², which makes 0.95 of the added species per nm². The clean face is metastable, as a rearranged form of a slab of 96 atoms lies about 0.4 eV lower in r²SCAN+rVV10.", "definition": "A binding energy is the energy that takes one electron out of that atom's core shell, with the other electrons relaxed and the nuclei held, as in the main line of an X-ray photoelectron spectrum (XPS). It counts from the clean face's vacuum level, with the substrate's own lines held where they are on the clean face, as spectra are aligned in practice. A measured spectrum counts from the sample's Fermi level, and so lies several eV lower, so it's the distances between the lines here, the substrate's included, that compare with one. A shift is this line less the other, so that a positive one is a higher binding energy. Its initial-state part is the change in the depth of the shell's Kohn–Sham level without a hole, and its final-state part is the rest, which is negative where the hole is better screened. Satellites, multiplets and vibrations are left out.", "method": "Plane-wave PAW DFT in VASP 6.6.1, in r²SCAN, HSE06 and PBEsol, all on that one structure, with a cutoff of 450 eV, real-space projectors, Gaussian smearing of 0.05 eV, the Γ point, and the Coulomb kernel cut off across the vacuum. The PAW files are O, Hf_sv_GW, C and H. Each energy is the difference of two self-consistent total energies, with and without the hole (ΔSCF). The hole is spherical and has no spin, and the rest of the core is frozen. The runs have no spin. The electron leaves the slab. Our own classical correction turns the thin slab, with a hole in every cell, into a thick solid with one hole. It treats the hole as a charge in a layered dielectric (after Komsa and Pasquarello, Phys. Rev. Lett. 110, 095505, 2013), whose permittivity is the slab's own answer to a field in r²SCAN. With a hole the bands' fillings are held, with few or no empty bands, so VASP's warnings of too few bands and of their order are expected. The energy is minimised until a step gains under 3 meV, or for at most 16 steps (twice, if those still gain over 30), in PBEsol from the ground state's orbitals, and then in each other functional from the last one's. That aims at the state which grows out of the ground state, though where the hole pulls an empty level down, electrons can drift into it. Charges are Bader's, from critic2, and count the hole's own. They're only a rough guide to a shift, since a hole makes its atom's basin swell, and the border between two atoms of one element moves easily. So a species' gain of Bader electrons overstates what the hole draws from the slab, most of all where its atom is bonded to the surface. A bond here is a distance within about 0.4 Å of the sum of two covalent radii.", "scale": "The calculation gives only differences, so each functional is made to match one measured line of each element, which no shift depends on: O 1s at 539.9 eV in H2O gas (as given by Ozaki et al., 2016); C 1s at 290.84 eV in CH4 gas (as given by Wang and Chong, 2025); Hf 4f7/2 at 14.2 eV from the Fermi level in hafnium (as given by the X-Ray Data Booklet), with HSE06 made to match r²SCAN on HfCl4 gas instead. ", "known_errors": "Our lab check was on OH, water and small molecules on oxides, half of them on TiO₂. r²SCAN missed 14 measured shifts between two lines of one element in one sample by 0.30 eV on average, or 11% of their mean size (HSE06 by 0.31 eV and PBEsol by 0.29 eV), and by 1.1 at most, and had the right sign in 14 of the 14 of 0.2 eV or more. It missed 4 distances between lines of unlike elements by 0.34 eV on average, or 0.16% (HSE06 by 0.26 eV and PBEsol by 0.53 eV), and by 0.5 at most. That met our own marks. It had no case like this one, with such a species on this sort of substrate, so these values' errors may be larger. A transition metal's own line in a compound is less sure: r²SCAN missed 6 measured shifts of Ti, Cr, Fe and Co between gases by 0.45 eV on average, or 18% (HSE06 by 0.30 eV). The scale of Hf is set in a metallic crystal, and carries over to other materials less well. On such scales r²SCAN's binding energies of gases were off from measurements by -0.1 to +0.1 eV for Sn, -1.2 to -0.3 eV for Ti, -1.1 to -0.3 eV for Cr, +0.3 to +0.4 eV for Fe and +0.2 to +0.9 eV for Co (at most 0.3%), and no other element was tested. A distance between such a line and another element's has that error too, and shifts between like compounds should be surer. On the molecules by which we chose the PAW files, r²SCAN's shifts differed on average from those of all-electron PySCF, whose whole core relaxes, by 0.03 eV for O (2%; 8 molecules; 0.05 eV in the final-state part alone), 0.05 eV for C (1%; 10 molecules; 0.03 eV in the final-state part alone) and 0.04 eV for Hf (2%; 3 molecules; 0.25 eV in the final-state part alone). In tests on a few insulators and semiconductors, a line moved by 0.03 eV on average and 0.16 at most with the holes twice as far apart, at the same coverage (21 holes, in PBEsol); by 0.03 eV on average and 0.10 at most with a thicker slab (9 holes, in PBEsol); by 0.01 eV on average and 0.08 at most with a finer k-mesh (15 holes, in PBEsol); by 0.03 eV on average and 0.13 at most with a cutoff of 600 eV and exact projectors (9 holes, in r²SCAN). Between our thin slabs of one compound, the distance of the substrate's own lines from each other varies by up to about 0.4 eV (0.7 in SrTiO₃). No shift of a surface species from a free molecule was checked against measurements, and such a one also has the error of the face's vacuum level. The lines are for this coverage, and include the field of the species in the other cells. In three PBEsol tests outside metals, a quarter of the coverage moved a line by 0.14 to 0.37 eV, or 14 to 27% of the species' change to the vacuum level. A line also depends on its structure: bonds 0.02 Å shorter moved one molecule's Hf 4f by 0.22 eV.", "substrate": {"about": "Its own lines are of a hole on one atom near the clean slab's middle, which is only 5 Å under its outermost atoms, moved by their initial-state shifts to the mean of that element's atoms there.", "binding_energy_eV": {"Hf 4f7/2": {"r²SCAN": 22.11, "HSE06": 22.1, "PBEsol": 21.76}, "O 1s": {"r²SCAN": 536.05, "HSE06": 536.04, "PBEsol": 536.18}}, "standard_deviation_of_those_atoms'_levels_in_r²SCAN_eV": {"Hf": 0.02, "O": 0.19}, "electronic_permittivity_in_the_slab's_middle_in_r²SCAN": 4.2, "change_of_the_vacuum_level_from_the_clean_face's_in_r²SCAN_eV": -0.1}, "lines": [{"line": "O 1s", "atom": "O1", "which_is": "O in HCOOH, bonded to C, and to Hf of the surface", "atoms_like_it_with_itself": 1, "bond_lengths_ang": {"C": [1.34], "surface Hf": [1.99]}, "height_over_the_clean_face's_outermost_heavy_atom_ang": 0.5, "binding_energy_eV": {"r²SCAN": 537.43, "HSE06": 537.39, "PBEsol": 537.49}, "shifts": [{"from": "the substrate's own line", "eV": {"r²SCAN": 1.38, "HSE06": 1.34, "PBEsol": 1.31}, "initial-state_part_in_r²SCAN_eV": 0.41, "final-state_part_in_r²SCAN_eV": 0.97}, {"from": "free HCOOH's O bonded to C", "eV": {"HSE06": -1.48, "PBEsol": -1.47}, "initial-state_part_in_r²SCAN_eV": 0.73, "final-state_part_in_r²SCAN_eV": -2.18}], "in_r²SCAN": {"bader_charge_without_and_with_the_hole_e": [-1.28, -0.73], "species'_gain_of_bader_electrons_with_the_hole": 0.35, "correction_for_the_hole's_images_already_included_eV": 3.04}}, {"line": "C 1s", "atom": "C2", "which_is": "C in HCOOH, bonded to H and 2 O, and to O of the surface", "atoms_like_it_with_itself": 1, "bond_lengths_ang": {"H": [1.09], "O": [1.34, 1.47], "surface O": [1.4]}, "height_over_the_clean_face's_outermost_heavy_atom_ang": 0.9, "binding_energy_eV": {"r²SCAN": 295.21, "HSE06": 295.36, "PBEsol": 295.06}, "shifts": [{"from": "free HCOOH's C bonded to H and 2 O", "eV": {"r²SCAN": -0.52, "HSE06": -0.56, "PBEsol": -0.52}, "initial-state_part_in_r²SCAN_eV": 1.66, "final-state_part_in_r²SCAN_eV": -2.18}], "in_r²SCAN": {"bader_charge_without_and_with_the_hole_e": [1.64, 0.49], "species'_gain_of_bader_electrons_with_the_hole": 0.75, "correction_for_the_hole's_images_already_included_eV": 3.1}}, {"line": "O 1s", "atom": "O3", "which_is": "O in HCOOH, bonded to H and C, and to Hf of the surface", "atoms_like_it_with_itself": 1, "bond_lengths_ang": {"H": [0.98], "C": [1.47], "surface Hf": [2.28]}, "hydrogen_bonds": ["donated to O, 2.18 Å from the H"], "height_over_the_clean_face's_outermost_heavy_atom_ang": 0.7, "binding_energy_eV": {"r²SCAN": 538.89, "HSE06": 538.91, "PBEsol": 538.89}, "shifts": [{"from": "the substrate's own line", "eV": {"r²SCAN": 2.84, "HSE06": 2.87, "PBEsol": 2.71}, "initial-state_part_in_r²SCAN_eV": 1.56, "final-state_part_in_r²SCAN_eV": 1.28}, {"from": "free HCOOH's O bonded to H and C", "eV": {"r²SCAN": -1.87, "HSE06": -1.83, "PBEsol": -1.88}, "initial-state_part_in_r²SCAN_eV": 0.27, "final-state_part_in_r²SCAN_eV": -2.14}], "in_r²SCAN": {"bader_charge_without_and_with_the_hole_e": [-1.22, null], "species'_gain_of_bader_electrons_with_the_hole": 0.3, "correction_for_the_hole's_images_already_included_eV": 3.06}}, {"line": "Hf 4f7/2", "atom": "Hf4", "which_is": "surface Hf bonded to 6 O, and to O of the species", "atoms_like_it_with_itself": 1, "bond_lengths_ang": {"O": [1.99, 2.04, 2.12, 2.16, 2.16, 2.31], "species O": [2.28]}, "height_over_the_clean_face's_outermost_heavy_atom_ang": -1.2, "binding_energy_eV": {"r²SCAN": 22.27, "HSE06": 22.25, "PBEsol": 21.91}, "shifts": [{"from": "the substrate's own line", "eV": {"r²SCAN": 0.15, "HSE06": 0.14, "PBEsol": 0.15}, "initial-state_part_in_r²SCAN_eV": -0.05, "final-state_part_in_r²SCAN_eV": 0.2}], "in_r²SCAN": {"bader_charge_without_and_with_the_hole_e": [2.64, 2.79], "correction_for_the_hole's_images_already_included_eV": 2.83}}, {"line": "O 1s", "atom": "O5", "which_is": "surface O bonded to 2 Hf, and to C of the species", "atoms_like_it_with_itself": 1, "bond_lengths_ang": {"Hf": [2.12, 2.22], "species C": [1.4]}, "height_over_the_clean_face's_outermost_heavy_atom_ang": 0.0, "binding_energy_eV": {"r²SCAN": 537.48, "HSE06": 537.48, "PBEsol": 537.57}, "shifts": [{"from": "the substrate's own line", "eV": {"r²SCAN": 1.44, "HSE06": 1.43, "PBEsol": 1.38}, "initial-state_part_in_r²SCAN_eV": 0.67, "final-state_part_in_r²SCAN_eV": 0.77}], "in_r²SCAN": {"bader_charge_without_and_with_the_hole_e": [-1.27, -0.74], "correction_for_the_hole's_images_already_included_eV": 2.97}}, {"line": "Hf 4f7/2", "atom": "Hf6", "which_is": "surface Hf bonded to 4 O, and to O of the species", "atoms_like_it_with_itself": 1, "bond_lengths_ang": {"O": [1.92, 1.96, 2.05, 2.22], "species O": [1.99]}, "height_over_the_clean_face's_outermost_heavy_atom_ang": -0.8, "binding_energy_eV": {"r²SCAN": 21.96, "HSE06": 21.95, "PBEsol": 21.64}, "shifts": [{"from": "the substrate's own line", "eV": {"r²SCAN": -0.15, "HSE06": -0.15, "PBEsol": -0.11}, "initial-state_part_in_r²SCAN_eV": -0.45, "final-state_part_in_r²SCAN_eV": 0.3}], "in_r²SCAN": {"bader_charge_without_and_with_the_hole_e": [2.56, 2.71], "correction_for_the_hole's_images_already_included_eV": 2.86}}, {"line": "Hf 4f7/2", "atom": "Hf7", "which_is": "surface Hf bonded to 6 O", "atoms_like_it_with_itself": 1, "bond_lengths_ang": {"O": [2.03, 2.04, 2.11, 2.14, 2.2, 2.22]}, "height_over_the_clean_face's_outermost_heavy_atom_ang": -0.8, "binding_energy_eV": {"r²SCAN": 22.29, "HSE06": 22.29, "PBEsol": 21.95}, "shifts": [{"from": "the substrate's own line", "eV": {"r²SCAN": 0.18, "HSE06": 0.19, "PBEsol": 0.19}, "initial-state_part_in_r²SCAN_eV": 0.01, "final-state_part_in_r²SCAN_eV": 0.17}], "in_r²SCAN": {"bader_charge_without_and_with_the_hole_e": [2.65, 2.79], "correction_for_the_hole's_images_already_included_eV": 2.83}}], "agreement_of_the_functionals": {"shifts_whose_sign_they_agree_on": 9, "shifts_whose_sign_they_disagree_on": 0, "their_mean_span": "0.05 eV, or 5% of the shifts' mean size"}, "clean_face's_top_atoms'_binding_energies_in_r²SCAN_eV": ["O bonded to 2 Hf, 0.3 Å deep: 535.15", "Hf bonded to 5 O, 0.9 Å deep: 22.14", "Hf bonded to 6 O, 1.1 Å deep: 21.97", "O bonded to 3 Hf, 1.7 Å deep: 536.33", "O bonded to 4 Hf, 2.0 Å deep: 536.36", "O bonded to 4 Hf, 2.6 Å deep: 536.13"], "structure": {"about": "In Å, with z along the outward normal. The atoms with lines are numbered, and the rest of the species and the slab's nearest atoms follow.", "cell_ang": [[10.179, 0.0, 0.0], [0.0, 10.368, 0.0], [0.0, 0.0, 22.0]], "atoms": ["O1 0.00 0.00 0.00", "C2 1.04 -0.77 0.34", "O3 0.65 -2.17 0.14", "Hf4 1.99 -2.46 -1.68", "O5 2.15 -0.69 -0.51", "Hf6 -1.26 0.75 -1.35", "Hf7 3.83 0.48 -1.36", "H -0.32 -2.26 0.14", "H 1.34 -0.63 1.38", "O -2.47 1.94 -0.44", "O 0.11 1.89 -2.16", "O 3.02 -3.75 -0.57", "O 2.78 2.01 -0.52", "O 5.16 1.82 -2.15", "O 0.30 -3.46 -2.23", "O -1.88 -0.89 -2.42", "O 5.49 -0.71 -0.83", "O 3.36 -1.13 -2.69", "O 2.97 -3.68 -3.18", "O -2.16 -3.23 -0.52", "O 2.84 1.43 -3.09", "O -2.27 1.63 -3.11", "O 0.88 -1.27 -3.32", "Hf -1.07 -4.63 -1.45", "Hf -3.53 3.08 -1.68", "Hf 4.27 -4.85 -1.57", "Hf -0.70 2.67 -4.01", "Hf 4.31 2.62 -3.96", "Hf 4.44 -2.49 -4.05", "Hf 2.09 -0.03 -4.32", "Hf -0.63 -2.50 -3.97", "Hf 1.57 3.16 -1.59", "Hf -2.98 0.09 -4.35"]}, "run_times": ["the ground state of a slab in VASP, in PBEsol and then r²SCAN and then HSE06, with its answer to a field (101 atoms): 1,642 s on 16 vCPUs (Intel Xeon).", "a core hole of a slab in VASP, in PBEsol and then r²SCAN and then HSE06, 7 runs (101 atoms): 1,133 to 2,483 s each on 16 vCPUs (AMD EPYC, Intel Xeon)."]}